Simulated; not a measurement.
{"formula": "C18H12CrF6", "space_group": "P-1", "property": "band gap under pressure", "method": {"name": "r²SCAN+rVV10, from cells of slightly less and more volume with the shape and atoms relaxed, at 0 K", "program": "dft", "known_error": "In our tests of r²SCAN on nine mostly stiff crystals without moments, the gap's dE/d ln V was on average 1.0 eV from the measured one and its dE/dP 7 meV per GPa, though a soft crystal's error per GPa can be many times that."}, "notes": ["Its molecules, chains or layers are only weakly bound to one another, so the modulus, and any slope per GPa, is rough."], "caution": "Some of these results are doubtful; see the notes after them.", "values": {"gap_slope_with_pressure_meV_per_GPa": 43.5, "gap_slope_with_log_volume_eV": -0.54, "least_direct_gap_slope_with_log_volume_eV": -0.6, "hydrostatic_bulk_modulus_GPa": 12.4}, "structure": {"cell": {"a": 6.278, "b": 7.287, "c": 8.809, "alpha": 96.24, "beta": 100.36, "gamma": 112.86}, "sites": [["Cr", "1a", 0, 0, 0], ["C", "2i", 0.0206, 0.1071, 0.2402], ["C", "2i", 0.0126, 0.2559, 0.1515], ["C", "2i", 0.1908, 0.0261, 0.2333], ["C", "2i", 0.1743, 0.3232, 0.0552], ["C", "2i", 0.3539, 0.0941, 0.138], ["C", "2i", 0.3451, 0.2422, 0.0483], ["C", "2i", 0.3536, 0.4506, 0.6035], ["C", "2i", 0.353, 0.5982, 0.5169], ["C", "2i", 0.5007, 0.3531, 0.5865], ["H", "2i", 0.1237, 0.6878, 0.8473], ["H", "2i", 0.1101, 0.9511, 0.6918], ["H", "2i", 0.1899, 0.9063, 0.2963], ["H", "2i", 0.16, 0.4292, -0.019], ["H", "2i", 0.479, 0.0268, 0.1288], ["H", "2i", 0.4615, 0.2874, 0.969], ["F", "2i", 0.2152, 0.4033, 0.7043], ["F", "2i", 0.2159, 0.6958, 0.5351], ["F", "2i", 0.5001, 0.2107, 0.6697]], "relaxed_in": "r²SCAN+rVV10", "starting_structure": "a measured one from the Crystallography Open Database"}, "ground_state": {"method": "r²SCAN+rVV10", "program": "dft", "energy_above_hull_meV_per_atom": 395, "band_gap_eV": 1.21, "magnetic_order": "none"}, "notes_on_the_results": {"notes": ["With 2% less and more volume (steps of 0.02 in ln V), and the shape and atoms relaxed, the pressure changes by +0.27 and −0.22 GPa, which is a bulk modulus of 12.4 GPa. Each 1% of volume changes a by 0.16%, b by 0.50% and c by 0.32%, and the angles too.", "The r²SCAN+rVV10 gap changes by +11 meV when squeezed and by −10 meV when stretched, so dE/d ln V is −0.54 eV and dE/dP is 43.5 meV per GPa.", "The least direct gap changes by +12 meV when squeezed and by −12 meV when stretched, so its dE/d ln V is −0.60 eV and its dE/dP is 48.2 meV per GPa.", "A slope of under 1 eV in the volume is within the method's error, so even its sign is unsure.", "The remaining notes are on the crystal's structure and ground state.", "Its volume ends 10% smaller than in the measured structure from which it began. The calculation leaves out thermal and zero-point expansion.", "In our tests on crystals of molecules, so narrow a gap in r²SCAN+rVV10 was typically 25 to 40% narrower than HSE06's."]}, "run_times": {"this_property": ["r²SCAN+rVV10 relaxation in a fixed cell, 11 runs (37 atoms, 120 k-points): from 16 s (1 step) to 2.2 min (5 steps) on 16 vCPUs, summing to 8.8 min.", "r²SCAN+rVV10 single point with band energies, 3 runs (37 atoms, 36 k-points, bands at 77 k-points): 14 to 25 s each on 16 vCPUs (Intel Xeon), summing to 55 s.", "Together these used 2.6 vCPU-hours."]}}